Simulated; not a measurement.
{"formula": "YAl3N4", "space_group": "Cm", "property": "core-level shift in X-ray photoemission", "of": {"line": "N 1s", "reference": "TiN, in space group 225"}, "method": {"name": "r²SCAN without spin–orbit coupling, with a core electron taken out of one atom in a supercell of 64 atoms, and the valence electrons relaxed (ΔSCF). Our own script subtracts the reference crystal's result", "program": "VASP 6.6.1, with our DFT code and pydefect 0.10.1 for a charged supercell's images", "known_error": "In our tests on 31 lines of mostly covalent crystals with a gap and no oxygen or halogen, it missed the measured shifts by 0.3 eV on average, usually too high, and by about 0.9 in diamond, AlN and ZnS, while in ionic oxides most shifts were about 1 eV too high."}, "notes": ["The hole leaves the supercell charged. The screening part includes a correction of +0.44 eV for its periodic images, with the electrons' permittivity of 4.8 to 5.2 that our DFT code gives in r²SCAN.", "Counted from the valence band's top, as the known error's measurements of such crystals are too, a shift tells as much of that top as of the atom's charge. Counted from the Fermi level, as most spectra are, the line would lie higher by up to that top's real distance from the conduction band. The top is r²SCAN's, whose error differs between kinds of state, so a small shift between two crystals with unlike tops may be the functional's.", "The sites of N are numbered as the structure lists them, and a value without a site is the mean over its atoms.", "A positive shift is a higher binding energy than the reference's. The initial-state part is from the level's depth in the ground state, and the screening part is positive where the hole is screened less well than in the reference. Satellites, vibrations and surfaces are left out.", "The level's depth is from the crystal's own cell, and the screening part from two runs of the supercell with the same settings, with the hole and without. There the hole's atom is a species of its own, and the others may have softer PAW files.", "The reference was calculated at its measured structure.", "The remaining notes are on the crystal's structure and ground state.", "The gap in r²SCAN is typically 20 to 30% too narrow, by our tests."], "values": {"binding_energy_from_the_valence_band_top_eV": 394.88, "binding_energy_shift_eV": -2.29, "initial_state_part_eV": -3.43, "screening_part_eV": 1.14, "binding_energy_from_the_valence_band_top_by_site_eV": {"N1": 394.85, "N2": 395.48, "N3": 394.23, "N4": 394.95}, "binding_energy_shift_by_site_eV": {"N1": -2.32, "N2": -1.69, "N3": -2.94, "N4": -2.22}, "initial_state_part_by_site_eV": {"N1": -3.5, "N2": -2.73, "N3": -4.12, "N4": -3.37}, "screening_part_by_site_eV": {"N1": 1.18, "N2": 1.04, "N3": 1.17, "N4": 1.15}, "counted_from": "the valence band's top", "reference_counted_from": "the Fermi level"}, "structure": {"cell": {"a": 11.845, "b": 3.27, "c": 5.734, "beta": 118.32}, "sites": [["Y", "2a", 0, 0, 0], ["Al", "2a", 0.236, 0, 0.8851], ["Al", "2a", 0.4981, 0, 0.4855], ["Al", "2a", 0.7509, 0, 0.4139], ["N", "2a", 0.0531, 0, 0.6809], ["N", "2a", 0.3038, 0, 0.2897], ["N", "2a", 0.5733, 0, 0.2668], ["N", "2a", 0.7878, 0, 0.784]], "relaxed_in": "r²SCAN", "starting_structure": "an ordered model of a disordered alloy, made by putting other elements into a structure from the Materials Project or the Crystallography Open Database and relaxing it with the learned potential PET-OMat"}, "ground_state": {"method": "r²SCAN", "program": "our DFT code", "energy_above_hull_meV_per_atom": 276, "magnetic_order": "none"}, "run_times": {"this_property": ["Our DFT code, r²SCAN DFPT permittivity and Born charges with their ground state (8 atoms, 96 k-points, further k-points of its own for the field's response): 7 s on 16 vCPUs (AMD EPYC).", "pydefect, image-charge correction: 3 s on 4 vCPUs (AMD EPYC).", "Its runs, timed or not, include those on its reference."]}}